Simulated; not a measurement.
{"series": "Loss of Me-amd from Si(Me-amd)Z3 as a radical, in the gas", "what_changes": "the ligand Z, which stays", "about": "These values are gathered from the members' own records, and the series may have further members that aren't given here. A pair of members is compared in the methods that have both. The methods disagree on it if two put it in opposite orders, each by more than any stated margin, and it's otherwise too close to tell if one is within that margin. Signs are counted likewise. A percentage is null where the mean size is within the margin. Agreement between methods doesn't show that they're right.", "quantities": [{"quantity": "the reaction's enthalpy at 298 K, in kJ/mol", "methods_and_checks": ["Single points, in Gaussian bases, on PBE0-D3(BJ) structures, with shared vibrational and spin–orbit terms. CCSD(T) is in a triple-zeta basis, with MP2's correction to quadruple zeta. A member may never have been made. The check that follows covers only the members that are marked as within it. On 36 measured main-group bond enthalpies (nearly all to H, halogens or alkyls, and none of them to Ga or In), ωB97M-V is off by a mean of 10 kJ/mol (3.1%), and passes the marks that were set beforehand."], "members": [{"member": "SiH3(Me-amd) (Z = H)", "note": "The DFT code warned of Me-amd in CCSD(T) (reference not lowest), so that method's value is less sure.", "ωB97M-V": 387.7, "PBE0-D3(BJ)": 365.5, "r²SCAN-D4": 348.9, "ωB97M(2)": 390.6, "CCSD(T)": 382.6}, {"member": "SiMe3(Me-amd) (Z = Me)", "note": "The DFT code warned of Me-amd in CCSD(T) (reference not lowest), so that method's value is less sure.", "ωB97M-V": 407.1, "PBE0-D3(BJ)": 377.1, "r²SCAN-D4": 363.1, "ωB97M(2)": 407.6, "CCSD(T)": 401.4}, {"member": "SiF3(Me-amd) (Z = F)", "note": "The DFT code warned of Me-amd in CCSD(T) (reference not lowest), so that method's value is less sure.", "ωB97M-V": 465.4, "PBE0-D3(BJ)": 443.5, "r²SCAN-D4": 427.4, "ωB97M(2)": 462.2, "CCSD(T)": 458.1}, {"member": "SiCl3(Me-amd) (Z = Cl)", "note": "The DFT code warned of Me-amd in CCSD(T) (reference not lowest), so that method's value is less sure.", "ωB97M-V": 428.1, "PBE0-D3(BJ)": 406.7, "r²SCAN-D4": 386.0, "ωB97M(2)": 432.7, "CCSD(T)": 424.5}, {"member": "Si(NMe2)3(Me-amd) (Z = NMe2, dimethylamido)", "note": "The DFT code warned of Me-amd in CCSD(T) (reference not lowest), so that method's value is less sure.", "ωB97M-V": 423.4, "PBE0-D3(BJ)": 390.0, "r²SCAN-D4": 372.9, "ωB97M(2)": 422.0, "CCSD(T)": 416.9}, {"member": "Si(OMe)3(Me-amd) (Z = OMe, methoxo)", "note": "The DFT code warned of Me-amd in CCSD(T) (reference not lowest), so that method's value is less sure.", "ωB97M-V": 440.1, "PBE0-D3(BJ)": 408.6, "r²SCAN-D4": 393.6, "ωB97M(2)": 437.3, "CCSD(T)": 434.5}], "agreement": {"margin": 4.0, "all methods": {"on_each_member's_sign": {"agree": 6, "disagree": 0}, "on_each_pair's_order": {"agree": 14, "disagree": 0, "too_close_to_tell": 1}}, "PBE0-D3(BJ) against ωB97M-V": {"on_each_member's_sign": {"agree": 6, "disagree": 0}, "on_each_pair's_order": {"agree": 14, "disagree": 0, "too_close_to_tell": 1}, "mean_difference": -26.7, "mean_absolute_difference_as_percent_of_the_mean_size": 6.3, "mean_absolute_difference_in_changes_between_members_as_percent_of_their_mean_size": 19.6}, "r²SCAN-D4 against ωB97M-V": {"on_each_member's_sign": {"agree": 6, "disagree": 0}, "on_each_pair's_order": {"agree": 15, "disagree": 0}, "mean_difference": -43.3, "mean_absolute_difference_as_percent_of_the_mean_size": 10.2, "mean_absolute_difference_in_changes_between_members_as_percent_of_their_mean_size": 17.8}, "ωB97M(2) against ωB97M-V": {"on_each_member's_sign": {"agree": 6, "disagree": 0}, "on_each_pair's_order": {"agree": 15, "disagree": 0}, "mean_difference": 0.1, "mean_absolute_difference_as_percent_of_the_mean_size": 0.6, "mean_absolute_difference_in_changes_between_members_as_percent_of_their_mean_size": 11.8}, "CCSD(T) against ωB97M-V": {"on_each_member's_sign": {"agree": 6, "disagree": 0}, "on_each_pair's_order": {"agree": 15, "disagree": 0}, "mean_difference": -5.63, "mean_absolute_difference_as_percent_of_the_mean_size": 1.3, "mean_absolute_difference_in_changes_between_members_as_percent_of_their_mean_size": 4.6}}}]}